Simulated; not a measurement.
{"film": "amorphous In–Ga–Zn oxide (In:Ga:Zn = 4:2:3)", "defect": "an oxygen vacancy", "method": "Plane-wave PAW DFT in VASP 6.6.1, with the potentials In_d, Ga_d_GW, Zn, O and H, at 450 eV, in a periodic amorphous cell of about 72 metal atoms, made self-consistent at the one k-point (¼, ¼, ¼). Each run begins with a rough one in PBEsol, which in a charged cell gives a BRMIX warning, as it starts from neutral atoms. Every run is a single point at a structure that r²SCAN relaxed in our DFT code, in a cell that a learned potential had quenched. A defect's structure is a minimum from a search about one site. It needn't be the lowest there, nor its charge the stable one. The cell has one defect for about 100 O, and a uniform background cancels any charge. Its O are matched to the perfect film's by the least movement, which also names any vacant site, and a distance from the defect is from the nearest of that site and its H. r²SCAN and LAK are meta-GGAs, and HSE06 is a screened hybrid. A hyperfine coupling, as ESR or ENDOR sees it, is between the cell's one unpaired electron and a nucleus, with the atoms at rest, scalar relativity and no spin–orbit coupling. It has an isotropic (Fermi contact) part and a dipolar one, and its principal values include both. The core's polarisation is included for O, and left out for the metals. The nuclear g-factors are 5.586 for ¹H, −0.758 for ¹⁷O, 1.231 for ¹¹⁵In, 1.344 for ⁶⁹Ga and 0.350 for ⁶⁷Zn, from PySCF's table. An atom's spin is that within its own sphere, so the atoms' spins add up to less than one, and H's small sphere holds only about 37% of a neutral H atom's. The spread is the share of the atoms over which the spin lies, by the participation ratio of their spins' sizes. The pattern's standard deviation is that in field of all the ESR lines together, resolved splittings included, from the couplings of all the cell's In, Ga and H, taken as those isotopes, over all directions, at a g of 2 and in a much greater field. It isn't one line's width, and where one nucleus gives most of it, ESR may see separate lines. In, Ga and Zn count as bonded to O within 2.65, 2.35 and 2.5 Å, and to H within 2.45, 2.2 and 2.25, and H to O within 1.3.", "film's_making": "The film is modelled by 6 cubic, periodic and stoichiometric cells of 168 atoms, with no surface and no hydrogen of their own. A learned potential cooled each from a melt, at 10 K/ps from 1,900 to 700 K, at no pressure. 2 more of this film's cells were dropped for beginning to crystallise. r²SCAN relaxed the cells to zero pressure, though a cube keeps a shear stress of about 1 GPa, and aged them: it put a vacancy (neutral, and +2) or a proton at each O, or a hydride beside each metal atom, relaxed, undid that and relaxed again, and kept any form that was over 0.04 eV lower with no O–O or metal–metal bond. A wider search can still find lower ones. A sputtered or ALD film isn't made so, and its structure may differ.", "known_errors": "Such a form is almost never the stable one, and many sites have none. Of about 2,100, 99% lay over the mean of the two neighbouring charges in HSE06, and a neutral H atom by 1.7 to 3.2 eV. In eight small radicals in r²SCAN, each element's largest principal values were on average within 3% of those of PySCF with all electrons. In another, whose spin lies in a p orbital of O, r²SCAN's isotropic part there was 50% too large, and HSE06's 4%. At a Zn with spin in its d shell, the core's term that is left out can exceed the isotropic coupling. In six defects' cells in r²SCAN, four k-points moved the largest isotropic coupling by at most 3%, though in three the gap closed, so a larger cell, which wasn't tried, might not hold the electron so. LAK's and HSE06's values are at r²SCAN's structure, and would differ at their own. No second code has repeated a film.", "lab_check": "Against the largest principal values at ten nuclei, of interstitial Zn in ZnSe, H in CaF₂, muonium in MgO and the radicals ZnH, GaO and InO, HSE06's median miss was 5%, with eight within 30%, which passes our bars of 15% and three quarters. r²SCAN's was 5%, and LAK's 6%. But the only Ga and In among them, in GaO and InO, were 46 and 68% too small in HSE06, 30 and 44% in r²SCAN, and 10 and 12% in LAK. We found no measured coupling of a vacancy, or in a film.", "series": "Hyperfine couplings: oxygen vacancies in amorphous In–Ga–Zn oxide (In:Ga:Zn = 4:2:3)", "cell": {"name": "cell 6, site 86, from a later search", "atoms_with_no_defect": "In32 Ga16 Zn24 O96", "side_Å": 13.03, "film's_density_g/cm³": 6.04}, "charge": "+1", "metals_about_the_vacant_site_in_the_perfect_film": "InGaZn", "atoms_within_4_Å_of_the_defect_or_described_below,_by_their_numbers_in_this_cell,_xyz_in_Å": "the vacant site: 0.00 0.00 0.00; Ga 47: -1.15 -1.42 -0.57; Zn 53: -0.87 1.71 -1.42; In 9: 0.70 0.32 2.34; O 157: -1.71 1.81 0.34; O 85: -1.35 -0.23 2.55; Zn 62: 1.75 2.35 0.30; O 100: 2.55 0.75 1.41; O 76: -2.82 -1.06 0.28; O 146: 1.63 -1.69 2.01; O 159: 0.28 1.15 -2.96; O 144: -1.38 -1.65 -2.36; O 126: -1.09 -2.97 0.47; O 123: 0.69 2.54 1.94; O 120: 2.87 -1.45 -0.76; O 137: 0.53 3.10 -1.04; In 25: -3.12 0.73 1.32; Ga 37: 3.13 -1.09 1.04; Zn 58: -1.94 -2.14 2.18; O 141: -2.51 1.27 -2.31; Zn 61: -1.06 3.27 1.31; O 81: 2.96 1.88 -1.13; Zn 64: 3.39 0.07 -1.77; In 18: 0.68 -3.59 1.46; In 17: -4.35 -2.02 -0.73; In 24: -1.16 -3.38 -3.55", "about_this_form": ["In r²SCAN this form's highest filled level lies over the conduction edge or within 0.6 eV of it, so in a larger cell the band may take its electrons."], "electrons": "one more than O²⁻, OH⁻, H⁻ and H₂ need", "spin's_spread": {"r²SCAN": 0.034, "LAK": 0.033, "HSE06": 0.027}, "atom_with_the_most_spin_in_its_sphere": {"r²SCAN": "Ga 47", "LAK": "Ga 47", "HSE06": "Ga 47"}, "nuclei,_which_are_any_H_and_the_atoms_with_the_most_spin_or_contact_density": [{"nucleus": "⁶⁹Ga of atom 47", "neighbours": "O at 1.81, 1.87 and 1.91 Å; nearest metal Zn at 2.95 Å", "from_the_defect_Å": 1.91, "in_the_perfect_film": "O at 1.83, 1.83, 1.87 and 1.92 Å; nearest metal Zn at 2.92 Å", "moved_from_there_Å": 0.09, "spin_in_s,_p_and_d": {"r²SCAN": "0.126 0.109 0.003", "LAK": "0.132 0.108 0.002", "HSE06": "0.134 0.113 0.007"}, "isotropic_coupling_MHz": {"r²SCAN": 2462, "LAK": 2614, "HSE06": 2586}, "principal_values_MHz": {"r²SCAN": [2394, 2397, 2596], "LAK": [2540, 2542, 2759], "HSE06": [2513, 2516, 2728]}}, {"nucleus": "¹⁷O of atom 144", "neighbours_(and_how_many_O_each_metal_has)": "Ga at 1.81 Å (3 O), Zn at 1.98 Å (4 O), In at 2.11 Å (5 O)", "from_the_defect_Å": 3.19, "in_the_perfect_film": "Ga at 1.83 Å (4 O), Zn at 1.98 Å (4 O), In at 2.11 Å (5 O)", "moved_from_there_Å": 0.11, "spin_in_s,_p_and_d": {"r²SCAN": "0.007 0.048 0.000", "LAK": "0.007 0.055 0.000", "HSE06": "0.008 0.048 0.000"}, "isotropic_coupling_MHz": {"r²SCAN": -62.9, "LAK": -65.9, "HSE06": -65.4}, "principal_values_MHz": {"r²SCAN": [-52.4, -53.0, -83.3], "LAK": [-55.0, -55.6, -87.2], "HSE06": [-55.0, -55.0, -86.2]}}, {"nucleus": "¹⁷O of atom 126", "neighbours_(and_how_many_O_each_metal_has)": "Ga at 1.87 Å (3 O), Zn at 2.08 Å (5 O), In at 2.12 Å (6 O), In at 2.28 Å (6 O)", "from_the_defect_Å": 3.2, "in_the_perfect_film": "Ga at 1.87 Å (4 O), Zn at 2.07 Å (5 O), In at 2.12 Å (6 O), In at 2.30 Å (6 O)", "moved_from_there_Å": 0.06, "spin_in_s,_p_and_d": {"r²SCAN": "0.006 0.038 0.000", "LAK": "0.006 0.042 0.000", "HSE06": "0.006 0.038 0.000"}, "isotropic_coupling_MHz": {"r²SCAN": -50.8, "LAK": -52.1, "HSE06": -53.8}, "principal_values_MHz": {"r²SCAN": [-42.8, -43.1, -66.4], "LAK": [-44.0, -44.2, -68.2], "HSE06": [-45.4, -46.0, -70.0]}}, {"nucleus": "¹¹⁵In of atom 17", "neighbours": "O at 2.04, 2.04, 2.06 and 2.07 Å; nearest metal Ga at 3.26 Å", "from_the_defect_Å": 4.85, "in_the_perfect_film": "O at 2.03, 2.04, 2.05 and 2.07 Å; nearest metal Ga at 3.26 Å", "moved_from_there_Å": 0.07, "spin_in_s,_p_and_d": {"r²SCAN": "0.006 0.001 0.001", "LAK": "0.005 0.001 0.001", "HSE06": "0.006 0.002 0.001"}, "isotropic_coupling_MHz": {"r²SCAN": 187, "LAK": 154, "HSE06": 161}, "principal_values_MHz": {"r²SCAN": [185, 185, 192], "LAK": [152, 152, 159], "HSE06": [159, 159, 166]}}, {"nucleus": "¹¹⁵In of atom 9", "neighbours": "O at 2.10, 2.11, 2.13, 2.24 and 2.25 Å; nearest metal Zn at 3.06 Å", "from_the_defect_Å": 2.46, "in_the_perfect_film": "O at 2.18, 2.18, 2.18, 2.19, 2.26 and 2.27 Å; nearest metal Zn at 2.96 Å", "moved_from_there_Å": 0.3, "spin_in_s,_p_and_d": {"r²SCAN": "0.004 0.002 0.002", "LAK": "0.003 0.001 0.002", "HSE06": "0.005 0.003 0.002"}, "isotropic_coupling_MHz": {"r²SCAN": 134, "LAK": 92, "HSE06": 142}, "principal_values_MHz": {"r²SCAN": [130, 131, 142], "LAK": [88, 89, 100], "HSE06": [136, 137, 152]}}, {"nucleus": "¹¹⁵In of atom 24", "neighbours": "O at 2.04, 2.08, 2.10, 2.11 and 2.25 Å; nearest metal Zn at 3.11 Å", "from_the_defect_Å": 5.04, "in_the_perfect_film": "O at 2.05, 2.09, 2.11, 2.13 and 2.25 Å; nearest metal Zn at 3.14 Å", "moved_from_there_Å": 0.04, "spin_in_s,_p_and_d": {"r²SCAN": "0.004 0.002 0.001", "LAK": "0.004 0.002 0.001", "HSE06": "0.005 0.002 0.001"}, "isotropic_coupling_MHz": {"r²SCAN": 137, "LAK": 113, "HSE06": 127}, "principal_values_MHz": {"r²SCAN": [134, 134, 142], "LAK": [110, 110, 119], "HSE06": [124, 124, 133]}}], "ESR_pattern's_standard_deviation_mT": {"whole": {"r²SCAN": 103.8, "LAK": 107.7, "HSE06": 107.5}, "without_the_nucleus_that_adds_most": {"r²SCAN": 33.0, "LAK": 26.0, "HSE06": 29.7}}, "run_times": ["r²SCAN single point with spin, and hyperfine couplings, in VASP (167 atoms): 1,961 s on 16 vCPUs (AMD EPYC).", "LAK single point with spin, and hyperfine couplings, in VASP (167 atoms): 2,599 s on 16 vCPUs (Intel Xeon).", "HSE06 single point with spin, and hyperfine couplings, in VASP (167 atoms): 5,020 s on 32 vCPUs (AMD EPYC)."]}